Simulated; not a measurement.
{"material": "Pt₃Sn on AlGaN₂(0001)", "family": "contacts to nitride semiconductors", "design": {"semiconductor": "AlGaN2", "face": "(0001)", "contact": "Pt3Sn"}, "name": "Pt₃Sn on AlGaN₂(0001)", "semiconductor": "AlGaN2", "semiconductor_face": "(0001)", "contact": "Pt3Sn", "contact_structure": "relaxed from COD 1523555", "contact_space_group": "Pm-3m", "spin": "none, so any magnetic order is left out", "terminating_element": null, "segregated_element": null, "method": "Periodic cells of alternating semiconductor and contact, each with two interfaces and its own orientation of the contact, which takes the strain. The learned potential PET-MAD chose each cell's endings and arrangement. Our DFT code then relaxed all but the semiconductor's middle in r²SCAN (PAW, 480 eV). A barrier joins r²SCAN's Fermi level to the bulk's HSE06 band edges through the electrostatic potential in that middle, with spin–orbit coupling in the valence edge. It is the named face's, and the interface energy is the mean of that face's and the opposite one's. The interface energy is against the bulk semiconductor and the strained contact, whose strain energy is the learned potential's, at the chemical potentials given, which are in the middle of any range that is left free, and against the pure element for any added atoms. That with no reservoir has each cell at the potentials that favour it least, of those that the two crystals allow with the difference between the two mixed elements held as given. A relaxation has settled once its forces are under 0.12 eV/Å and the next step promises under 0.03 eV, or once they are under 0.35 eV/Å and two steps have gained under 0.03 eV.", "check_against_measurements": {"summary": "This method failed its comparison with measurements on such contacts. Against published electron barriers of 13 contacts on GaN and AlN, it was 1.16 eV off (root mean square), though studies of n-type and p-type layers differ by more than that among themselves. Within one study, the difference between two contacts was 1.00 eV off, which is worse than the 0.42 eV of predicting none. AlGaN₂, BN, most compounds and interface energies are unchecked. That comparison came before the search was made to favour stoichiometric faces, and a rerun of most of its cases was still worse than predicting none. The calculated gaps of GaN and AlN are 3.15 and 5.61 eV, against a measured 3.43 (Liu et al., MRS Proceedings) and 6.02 (Physical Review B 82, 075208, 2010). So these values are this method's, and aren't known to be a real contact's.", "properties": {}}, "notes": ["across this face the ordered alloy is a stack of pure planes, and each face is tried with only three of its four endings, so which parent compound's layer the contact meets, and a surplus of up to a plane, needn't be a preference", "on this polar face the barrier is rough, as the potential's slope in the semiconductor's middle is followed in a straight line to the face", "every interface is clean and at 0 K; the search lets the outer 3 to 4 Å of each crystal mix, which for a reactive metal can take up most or all of the contact, as that may be only 11 Å thick", "the search is short and can miss the lowest arrangement, and the barriers have no image lowering or band bending", "the k-mesh is shifted to leave out the zone's centre, so states at a band's very edge aren't sampled; a negative barrier means that the Fermi level lies in the band, and its size is rough", "VASP supplied the band edges' small steps from the k-mesh to the true extrema, and the spin–orbit shift", "the two mixed elements' chemical potentials differ as the energies of formation of AlN and GaN do, or as nearly as the contact allows", "in choosing the cells, any more or less N than a stoichiometric face has was priced at whichever end of the semiconductor's range of chemical potentials favours it least", "AlGaN₂ is an ordered crystal, which stands for the alloy with equal parts", "the search could add or remove outer atoms, so the element that meets the contact needn't be the one that usually ends this face"], "electron_barrier_eV": 2.13, "hole_barrier_eV": 2.06, "hse06_band_gap_eV": 4.18, "interface_energy_J_per_m2": 1.11, "interface_energy_with_no_reservoir_J_per_m2": 1.44, "values_are": "means over the cells", "cells_without_a_result": 0, "barrier_standard_error_eV": 0.25, "barrier_standard_error_is": "from these cells' scatter", "chemical_potentials_against_the_elements_eV": {"Al": -2.6, "Ga": -0.65, "N": -0.65, "Pt": -0.28, "Sn": -0.85}, "cells": [{"contact_face": "(111)", "contact_strains_percent": [-4.3, -4.3], "area_angstrom2": 25.7, "formula": "Al12Ga14N24Pt18Sn6", "electron_barrier_eV": 2.38, "hole_barrier_eV": 1.8, "interface_energy_J_per_m2": 0.57, "rough_electron_barrier_at_the_opposite_face_eV": 1.95, "k_mesh": [6, 6, 1], "largest_force_eV_per_angstrom": 0.033, "relaxation_settled": true, "thickest_mixed_layer_angstrom": 0.0, "contact_atoms": 24, "contact_atoms_over_3.6_angstrom_from_the_semiconductors": 17, "structure_from_the_learned_potential": {"lattice_angstrom": [[0.0, 5.448, 0.0], [-4.718, -2.724, 0.0], [-1.566, 0.911, 37.195]], "species": ["Sn", "Pt", "Pt", "Pt", "Sn", "Pt", "Pt", "Pt", "Ga", "Ga", "N", "N", "N", "Al", "Al", "Al", "N", "N", "N", "Ga", "Ga", "Ga", "N", "N", "N", "Al", "Al", "Al", "N", "N", "N", "Ga", "Ga", "Ga", "N", "N", "N", "Al", "Al", "Al", "N", "N", "N", "Ga", "Ga", "Ga", "N", "N", "N", "Al", "Al", "Al", "N", "N", "N", "Ga", "Ga", "Ga", "Pt", "Pt", "Pt", "Sn", "Pt", "Pt", "Pt", "Sn", "Pt", "Pt", "Sn", "Pt", "Pt", "Pt", "Sn", "Pt"], "cartesian_positions_angstrom": [[-1.579, -0.907, -14.299], [-3.925, 0.436, -14.277], [-3.96, -2.273, -14.28], [-1.571, 1.837, -14.282], [-3.15, 1.815, -12.024], [-3.163, -0.883, -11.686], [-0.807, 3.15, -11.686], [-0.761, 0.45, -11.685], [-1.578, -0.91, -9.784], [-4.723, -0.912, -9.756], [-1.572, -0.91, -7.913], [0.002, 1.815, -7.893], [-3.145, 1.815, -7.852], [-4.663, 2.688, -7.312], [-1.63, 2.692, -7.311], [-3.142, 0.064, -7.311], [-3.145, -0.014, -5.427], [-0.013, 0.006, -5.427], [-1.563, 2.732, -5.426], [-4.719, -0.907, -4.752], [-1.573, 4.541, -4.749], [-3.146, 1.816, -4.772], [-4.718, -0.908, -2.798], [-1.573, 4.54, -2.798], [-3.145, 1.816, -2.798], [-3.145, 0.0, -2.226], [0.0, 0.0, -2.226], [-1.573, 2.724, -2.226], [-3.145, 0.0, -0.334], [0.0, 0.0, -0.334], [-1.573, 2.724, -0.334], [-4.718, -0.908, 0.334], [-1.573, 4.54, 0.334], [-3.145, 1.816, 0.334], [-4.718, -0.908, 2.3], [-1.573, 4.54, 2.3], [-3.145, 1.816, 2.3], [-3.145, 0.0, 2.872], [0.0, 0.0, 2.872], [-1.573, 2.724, 2.872], [-3.147, 0.001, 4.772], [-0.001, 0.0, 4.771], [-1.573, 2.725, 4.762], [-4.725, -0.905, 5.43], [-1.573, 4.536, 5.43], [-3.141, 1.821, 5.43], [-0.01, 1.822, 7.396], [-3.136, 1.824, 7.396], [-1.571, 4.53, 7.396], [-3.145, 0.001, 7.937], [0.0, 0.001, 7.945], [-1.573, 2.725, 8.005], [-3.146, 0.002, 9.814], [-0.0, 0.002, 9.832], [-1.574, 2.726, 9.952], [-3.185, 1.785, 10.545], [-4.671, -0.924, 10.544], [-1.582, -0.856, 10.544], [-3.831, 1.448, 12.96], [-4.058, -1.313, 12.96], [-1.555, -0.129, 12.96], [-1.575, 2.726, 13.361], [-0.724, 4.058, 15.65], [-3.152, 2.793, 15.649], [-0.842, 1.322, 15.65], [-3.145, 0.001, 15.424], [-2.38, 1.361, 18.034], [-2.356, -1.347, 18.034], [-0.003, 0.002, 18.109], [0.004, 2.712, 18.037], [-3.95, -1.352, 20.492], [-3.92, 1.369, 20.493], [-1.576, 2.725, 20.385], [-1.579, -0.016, 20.494]]}, "structure_relaxed_in_r2scan": {"lattice_angstrom": [[0.0, 5.448, 0.0], [-4.718, -2.724, 0.0], [-1.589, 0.887, 37.36]], "species": ["Sn", "Pt", "Pt", "Pt", "Sn", "Pt", "Pt", "Pt", "Ga", "Ga", "N", "N", "N", "Al", "Al", "Al", "N", "N", "N", "Ga", "Ga", "Ga", "N", "N", "N", "Al", "Al", "Al", "N", "N", "N", "Ga", "Ga", "Ga", "N", "N", "N", "Al", "Al", "Al", "N", "N", "N", "Ga", "Ga", "Ga", "N", "N", "N", "Al", "Al", "Al", "N", "N", "N", "Ga", "Ga", "Ga", "Pt", "Pt", "Pt", "Sn", "Pt", "Pt", "Pt", "Sn", "Pt", "Pt", "Sn", "Pt", "Pt", "Pt", "Sn", "Pt"], "cartesian_positions_angstrom": [[-1.578, -0.91, -14.35], [-3.936, 0.434, -14.285], [-3.955, -2.264, -14.282], [-1.563, 1.824, -14.284], [-3.148, 1.813, -12.031], [-3.164, -0.891, -11.671], [-0.797, 3.151, -11.672], [-0.763, 0.458, -11.674], [-1.573, -0.908, -9.785], [-4.721, -0.911, -9.741], [-1.573, -0.908, -7.911], [-0.001, 1.815, -7.878], [-3.146, 1.816, -7.857], [-4.664, 2.689, -7.311], [-1.631, 2.694, -7.312], [-3.144, 0.064, -7.312], [-3.144, -0.012, -5.422], [-0.012, 0.003, -5.421], [-1.564, 2.732, -5.422], [-4.719, -0.908, -4.754], [-1.573, 4.54, -4.75], [-3.146, 1.816, -4.769], [-4.718, -0.908, -2.798], [-1.573, 4.54, -2.798], [-3.145, 1.816, -2.798], [-3.145, 0.0, -2.226], [0.0, 0.0, -2.226], [-1.573, 2.724, -2.226], [-3.145, 0.0, -0.334], [0.0, 0.0, -0.334], [-1.573, 2.724, -0.334], [-4.718, -0.908, 0.334], [-1.573, 4.54, 0.334], [-3.145, 1.816, 0.334], [-4.718, -0.908, 2.3], [-1.573, 4.54, 2.3], [-3.145, 1.816, 2.3], [-3.145, 0.0, 2.872], [0.0, 0.0, 2.872], [-1.573, 2.724, 2.872], [-3.145, 0.001, 4.765], [-0.0, 0.001, 4.766], [-1.573, 2.725, 4.754], [-4.725, -0.902, 5.423], [-1.573, 4.534, 5.423], [-3.139, 1.821, 5.423], [-0.011, 1.826, 7.381], [-3.134, 1.825, 7.38], [-1.573, 4.529, 7.38], [-3.145, 0.003, 7.93], [-0.0, 0.003, 7.926], [-1.573, 2.727, 8.004], [-3.145, 0.004, 9.8], [0.0, 0.003, 9.795], [-1.573, 2.728, 9.95], [-3.193, 1.79, 10.537], [-4.669, -0.93, 10.532], [-1.575, -0.848, 10.535], [-3.808, 1.476, 12.951], [-4.077, -1.305, 12.942], [-1.534, -0.149, 12.948], [-1.564, 2.73, 13.404], [-0.69, 4.041, 15.755], [-3.148, 2.831, 15.742], [-0.866, 1.313, 15.759], [-3.138, 0.005, 15.313], [-2.411, 1.367, 18.157], [-2.34, -1.33, 18.15], [-0.008, -0.002, 18.149], [0.009, 2.682, 18.163], [-3.95, -1.375, 20.636], [-3.934, 1.355, 20.634], [-1.582, 2.711, 20.444], [-1.577, -0.024, 20.634]]}}, {"contact_face": "(110)", "contact_strains_percent": [4.2, -4.3], "area_angstrom2": 68.5, "formula": "Al32Ga40N72Pt37Sn15", "electron_barrier_eV": 1.88, "hole_barrier_eV": 2.31, "interface_energy_J_per_m2": 1.65, "rough_electron_barrier_at_the_opposite_face_eV": 2.32, "k_mesh": [6, 2, 1], "largest_force_eV_per_angstrom": 0.104, "relaxation_settled": true, "thickest_mixed_layer_angstrom": 0.0, "contact_atoms": 52, "contact_atoms_over_3.6_angstrom_from_the_semiconductors": 36, "structure_from_the_learned_potential": {"lattice_angstrom": [[0.0, 5.448, 0.0], [-12.582, 0.0, 0.0], [-3.106, -2.111, 36.514]], "species": ["Pt", "Pt", "Pt", "Pt", "Pt", "Pt", "Sn", "Pt", "Sn", "Pt", "Pt", "Pt", "Pt", "Sn", "Pt", "Sn", "Pt", "Sn", "N", "N", "N", "N", "N", "N", "N", "N", "Ga", "Ga", "Ga", "Ga", "Ga", "Ga", "Ga", "Ga", "N", "N", "N", "N", "N", "N", "N", "N", "Al", "Al", "Al", "Al", "Al", "Al", "Al", "Al", "N", "N", "N", "N", "N", "N", "N", "N", "Ga", "Ga", "Ga", "Ga", "Ga", "Ga", "Ga", "Ga", "N", "N", "N", "N", "N", "N", "N", "N", "Al", "Al", "Al", "Al", "Al", "Al", "Al", "Al", "N", "N", "N", "N", "N", "N", "N", "N", "Ga", "Ga", "Ga", "Ga", "Ga", "Ga", "Ga", "Ga", "N", "N", "N", "N", "N", "N", "N", "N", "Al", "Al", "Al", "Al", "Al", "Al", "Al", "Al", "N", "N", "N", "N", "N", "N", "N", "N", "Ga", "Ga", "Ga", "Ga", "Ga", "Ga", "Ga", "Ga", "N", "N", "N", "N", "N", "N", "N", "N", "Al", "Al", "Al", "Al", "Al", "Al", "Al", "Al", "N", "N", "N", "N", "N", "N", "N", "N", "Ga", "Ga", "Ga", "Ga", "Ga", "Ga", "Ga", "Ga", "Pt", "Pt", "Pt", "Pt", "Pt", "Sn", "Pt", "Sn", "Sn", "Sn", "Pt", "Pt", "Pt", "Pt", "Pt", "Pt", "Pt", "Pt", "Pt", "Sn", "Sn", "Sn", "Pt", "Pt", "Pt", "Pt", "Pt", "Pt", "Pt", "Pt", "Pt", "Sn", "Sn", "Sn"], "cartesian_positions_angstrom": [[-7.828, 5.201, -15.65], [-11.958, 5.11, -15.405], [-7.744, 2.455, -15.425], [-11.989, 2.424, -15.318], [-3.596, 5.082, -15.341], [-3.641, 2.386, -15.279], [-9.755, 3.724, -14.213], [-1.502, 1.014, -14.108], [-5.725, 3.767, -14.18], [-5.847, 0.88, -13.992], [-9.822, 0.91, -13.854], [-3.39, 5.224, -12.653], [-11.61, 2.786, -12.639], [-12.127, 0.06, -12.607], [-7.764, 2.795, -12.656], [-1.716, 3.123, -12.595], [-4.266, 2.454, -12.526], [-7.801, 0.048, -12.23], [-11.038, 2.74, -10.552], [-3.156, 5.424, -10.535], [-4.716, 2.678, -10.502], [-7.861, 2.735, -10.511], [-9.316, 5.433, -10.508], [-12.536, 0.024, -10.496], [-6.422, 5.426, -10.491], [-1.58, 2.743, -10.472], [-4.774, 4.534, -9.973], [-9.45, 1.809, -9.931], [-10.931, 4.541, -9.891], [-6.302, 1.789, -9.879], [-3.142, 1.79, -9.86], [-12.578, 1.847, -9.844], [-1.569, 4.567, -9.847], [-7.873, 4.465, -9.66], [-4.73, 4.539, -7.948], [-9.441, 1.82, -7.922], [-10.995, 4.547, -7.916], [-6.296, 1.811, -7.899], [-3.144, 1.811, -7.897], [-12.579, 1.823, -7.89], [-1.569, 4.552, -7.898], [-7.866, 4.518, -7.773], [-4.722, 2.73, -7.342], [-3.16, 5.443, -7.335], [-1.575, 2.727, -7.324], [-11.002, 2.731, -7.326], [-12.573, 0.004, -7.327], [-6.271, -0.0, -7.305], [-9.448, 0.014, -7.3], [-7.868, 2.69, -7.282], [-9.444, 0.005, -5.413], [-11.008, 2.728, -5.431], [-6.282, 5.448, -5.416], [-7.866, 2.711, -5.4], [-3.148, 5.446, -5.437], [-4.72, 2.727, -5.44], [-0.0, 0.002, -5.432], [-1.575, 2.726, -5.43], [-11.014, 4.541, -4.756], [-12.582, 1.819, -4.764], [-7.863, 4.541, -4.762], [-9.444, 1.817, -4.747], [-4.714, 4.537, -4.757], [-6.284, 1.815, -4.753], [-1.575, 4.542, -4.764], [-3.149, 1.816, -4.767], [-11.009, 4.54, -2.798], [-12.582, 1.816, -2.798], [-7.864, 4.54, -2.798], [-9.436, 1.816, -2.798], [-4.718, 4.54, -2.798], [-6.291, 1.816, -2.798], [-1.573, 4.54, -2.798], [-3.145, 1.816, -2.798], [-9.436, 0.0, -2.226], [-11.009, 2.724, -2.226], [-6.291, 5.448, -2.226], [-7.864, 2.724, -2.226], [-3.145, 5.448, -2.226], [-4.718, 2.724, -2.226], [0.0, 0.0, -2.226], [-1.573, 2.724, -2.226], [-9.436, 0.0, -0.334], [-11.009, 2.724, -0.334], [-6.291, 5.448, -0.334], [-7.864, 2.724, -0.334], [-3.145, 5.448, -0.334], [-4.718, 2.724, -0.334], [0.0, 0.0, -0.334], [-1.573, 2.724, -0.334], [-11.009, 4.54, 0.334], [-12.582, 1.816, 0.334], [-7.864, 4.54, 0.334], [-9.436, 1.816, 0.334], [-4.718, 4.54, 0.334], [-6.291, 1.816, 0.334], [-1.573, 4.54, 0.334], [-3.145, 1.816, 0.334], [-11.009, 4.54, 2.3], [-12.582, 1.816, 2.3], [-7.864, 4.54, 2.3], [-9.436, 1.816, 2.3], [-4.718, 4.54, 2.3], [-6.291, 1.816, 2.3], [-1.573, 4.54, 2.3], [-3.145, 1.816, 2.3], [-9.436, 0.0, 2.872], [-11.009, 2.724, 2.872], [-6.291, 5.448, 2.872], [-7.864, 2.724, 2.872], [-3.145, 5.448, 2.872], [-4.718, 2.724, 2.872], [0.0, 0.0, 2.872], [-1.573, 2.724, 2.872], [-9.447, -0.002, 4.78], [-11.01, 2.727, 4.783], [-6.299, 5.452, 4.766], [-7.872, 2.72, 4.765], [-3.136, 5.455, 4.767], [-4.718, 2.724, 4.76], [0.007, -0.001, 4.78], [-1.568, 2.726, 4.767], [-11.011, 4.537, 5.454], [-12.584, 1.816, 5.433], [-7.87, 4.532, 5.417], [-9.438, 1.814, 5.437], [-4.716, 4.544, 5.397], [-6.294, 1.825, 5.418], [-1.568, 4.538, 5.428], [-3.142, 1.827, 5.422], [-4.713, 4.555, 7.347], [-7.865, 4.52, 7.38], [-3.14, 1.839, 7.387], [-0.005, 1.809, 7.405], [-6.29, 1.833, 7.384], [-1.567, 4.539, 7.398], [-9.439, 1.803, 7.417], [-11.011, 4.527, 7.473], [-6.291, 0.002, 7.89], [-3.149, 0.017, 7.913], [-4.713, 2.757, 7.935], [-9.4, -0.008, 7.968], [-0.025, 0.012, 7.98], [-7.867, 2.714, 7.986], [-1.566, 2.728, 7.99], [-11.019, 2.678, 7.99], [-6.309, 0.013, 9.754], [-3.152, 0.04, 9.789], [-4.717, 2.814, 9.844], [-1.549, 2.73, 9.9], [-7.872, 2.679, 9.906], [-9.382, 5.41, 9.894], [-0.012, 0.01, 9.919], [-11.04, 2.669, 9.923], [-11.0, 4.522, 10.232], [-6.23, 1.799, 10.451], [-4.737, 4.646, 10.492], [-3.175, 1.838, 10.548], [-1.632, 4.548, 10.547], [-7.775, 4.499, 10.585], [-9.447, 1.775, 10.661], [-0.038, 1.802, 10.763], [-4.836, 0.904, 12.549], [-2.269, -0.045, 12.803], [-2.666, 2.596, 12.898], [-6.921, 4.477, 12.95], [-9.956, 1.614, 13.059], [-7.331, 1.764, 13.274], [-0.092, 1.575, 13.268], [-9.491, 4.348, 13.433], [-4.456, 4.129, 14.097], [-0.415, 4.12, 14.088], [-10.994, 0.188, 15.328], [-10.874, 2.915, 15.334], [-6.578, 3.071, 15.472], [-6.692, 0.295, 15.515], [-2.616, 0.279, 15.562], [-2.411, 2.991, 15.615], [-0.397, 4.364, 16.972], [-4.583, 4.326, 16.984], [-8.804, 4.315, 16.787], [-0.381, 1.585, 16.721], [-4.631, 1.607, 16.83], [-8.803, 1.584, 16.647], [-10.844, 0.153, 18.269], [-2.547, 0.244, 18.373], [-6.688, 0.255, 18.326], [-10.878, 2.874, 18.1], [-2.52, 2.952, 18.333], [-6.704, 2.965, 18.272], [-0.392, 1.601, 19.549], [-4.627, 1.65, 19.761], [-8.8, 1.634, 19.534], [-0.489, 4.363, 19.757], [-4.637, 4.367, 19.709], [-8.7, 4.353, 19.682]]}, "structure_relaxed_in_r2scan": {"lattice_angstrom": [[0.0, 5.448, 0.0], [-12.582, 0.0, 0.0], [-3.1, -2.131, 36.563]], "species": ["Pt", "Pt", "Pt", "Pt", "Pt", "Pt", "Sn", "Pt", "Sn", "Pt", "Pt", "Pt", "Pt", "Sn", "Pt", "Sn", "Pt", "Sn", "N", "N", "N", "N", "N", "N", "N", "N", "Ga", "Ga", "Ga", "Ga", "Ga", "Ga", "Ga", "Ga", "N", "N", "N", "N", "N", "N", "N", "N", "Al", "Al", "Al", "Al", "Al", "Al", "Al", "Al", "N", "N", "N", "N", "N", "N", "N", "N", "Ga", "Ga", "Ga", "Ga", "Ga", "Ga", "Ga", "Ga", "N", "N", "N", "N", "N", "N", "N", "N", "Al", "Al", "Al", "Al", "Al", "Al", "Al", "Al", "N", "N", "N", "N", "N", "N", "N", "N", "Ga", "Ga", "Ga", "Ga", "Ga", "Ga", "Ga", "Ga", "N", "N", "N", "N", "N", "N", "N", "N", "Al", "Al", "Al", "Al", "Al", "Al", "Al", "Al", "N", "N", "N", "N", "N", "N", "N", "N", "Ga", "Ga", "Ga", "Ga", "Ga", "Ga", "Ga", "Ga", "N", "N", "N", "N", "N", "N", "N", "N", "Al", "Al", "Al", "Al", "Al", "Al", "Al", "Al", "N", "N", "N", "N", "N", "N", "N", "N", "Ga", "Ga", "Ga", "Ga", "Ga", "Ga", "Ga", "Ga", "Pt", "Pt", "Pt", "Pt", "Pt", "Sn", "Pt", "Sn", "Sn", "Sn", "Pt", "Pt", "Pt", "Pt", "Pt", "Pt", "Pt", "Pt", "Pt", "Sn", "Sn", "Sn", "Pt", "Pt", "Pt", "Pt", "Pt", "Pt", "Pt", "Pt", "Pt", "Sn", "Sn", "Sn"], "cartesian_positions_angstrom": [[-7.874, 5.289, -15.716], [-11.942, 5.149, -15.41], [-7.744, 2.559, -15.438], [-11.998, 2.481, -15.355], [-3.592, 5.123, -15.316], [-3.656, 2.438, -15.301], [-9.757, 3.741, -14.216], [-1.486, 1.064, -14.093], [-5.728, 3.807, -14.129], [-5.888, 0.912, -14.045], [-9.83, 0.906, -13.851], [-3.346, 5.234, -12.644], [-11.617, 2.758, -12.658], [-12.144, 0.023, -12.621], [-7.779, 2.768, -12.645], [-1.719, 3.137, -12.565], [-4.253, 2.423, -12.546], [-7.813, 0.026, -12.209], [-11.038, 2.737, -10.547], [-3.152, 5.423, -10.521], [-4.714, 2.671, -10.505], [-7.861, 2.725, -10.5], [-9.309, 5.423, -10.48], [-12.528, 0.023, -10.502], [-6.415, 5.414, -10.482], [-1.582, 2.745, -10.449], [-4.766, 4.521, -9.972], [-9.454, 1.805, -9.931], [-10.929, 4.532, -9.895], [-6.297, 1.784, -9.883], [-3.149, 1.787, -9.854], [-12.573, 1.847, -9.848], [-1.566, 4.57, -9.84], [-7.865, 4.45, -9.651], [-4.727, 4.535, -7.943], [-9.441, 1.817, -7.917], [-10.997, 4.543, -7.913], [-6.294, 1.806, -7.896], [-3.142, 1.808, -7.889], [-12.58, 1.819, -7.889], [-1.564, 4.551, -7.89], [-7.863, 4.512, -7.764], [-4.722, 2.726, -7.34], [-3.158, 5.44, -7.332], [-1.573, 2.723, -7.323], [-11.002, 2.728, -7.327], [-12.57, 0.003, -7.322], [-6.269, -0.004, -7.304], [-9.447, 0.01, -7.303], [-7.867, 2.685, -7.28], [-9.442, 0.003, -5.413], [-11.008, 2.726, -5.43], [-6.281, 5.446, -5.413], [-7.864, 2.706, -5.398], [-3.148, 5.443, -5.433], [-4.718, 2.724, -5.437], [0.003, -0.0, -5.428], [-1.573, 2.724, -5.428], [-11.011, 4.538, -4.758], [-12.581, 1.817, -4.765], [-7.862, 4.537, -4.766], [-9.443, 1.814, -4.75], [-4.713, 4.534, -4.758], [-6.282, 1.812, -4.755], [-1.573, 4.54, -4.765], [-3.147, 1.814, -4.769], [-11.009, 4.54, -2.798], [-12.582, 1.816, -2.798], [-7.864, 4.54, -2.798], [-9.436, 1.816, -2.798], [-4.718, 4.54, -2.798], [-6.291, 1.816, -2.798], [-1.573, 4.54, -2.798], [-3.145, 1.816, -2.798], [-9.436, 0.0, -2.226], [-11.009, 2.724, -2.226], [-6.291, 5.448, -2.226], [-7.864, 2.724, -2.226], [-3.145, 5.448, -2.226], [-4.718, 2.724, -2.226], [0.0, 0.0, -2.226], [-1.573, 2.724, -2.226], [-9.436, 0.0, -0.334], [-11.009, 2.724, -0.334], [-6.291, 5.448, -0.334], [-7.864, 2.724, -0.334], [-3.145, 5.448, -0.334], [-4.718, 2.724, -0.334], [0.0, 0.0, -0.334], [-1.573, 2.724, -0.334], [-11.009, 4.54, 0.334], [-12.582, 1.816, 0.334], [-7.864, 4.54, 0.334], [-9.436, 1.816, 0.334], [-4.718, 4.54, 0.334], [-6.291, 1.816, 0.334], [-1.573, 4.54, 0.334], [-3.145, 1.816, 0.334], [-11.009, 4.54, 2.3], [-12.582, 1.816, 2.3], [-7.864, 4.54, 2.3], [-9.436, 1.816, 2.3], [-4.718, 4.54, 2.3], [-6.291, 1.816, 2.3], [-1.573, 4.54, 2.3], [-3.145, 1.816, 2.3], [-9.436, 0.0, 2.872], [-11.009, 2.724, 2.872], [-6.291, 5.448, 2.872], [-7.864, 2.724, 2.872], [-3.145, 5.448, 2.872], [-4.718, 2.724, 2.872], [0.0, 0.0, 2.872], [-1.573, 2.724, 2.872], [-9.442, -0.002, 4.775], [-11.006, 2.724, 4.779], [-6.293, 5.452, 4.766], [-7.867, 2.718, 4.763], [-3.132, 5.454, 4.766], [-4.714, 2.725, 4.757], [0.011, -0.002, 4.776], [-1.563, 2.726, 4.765], [-11.006, 4.535, 5.45], [-12.581, 1.814, 5.434], [-7.866, 4.532, 5.415], [-9.434, 1.813, 5.437], [-4.71, 4.543, 5.401], [-6.287, 1.827, 5.419], [-1.563, 4.537, 5.428], [-3.138, 1.828, 5.421], [-4.705, 4.554, 7.349], [-7.859, 4.521, 7.373], [-3.135, 1.843, 7.381], [-0.0, 1.808, 7.403], [-6.278, 1.837, 7.381], [-1.56, 4.538, 7.395], [-9.431, 1.804, 7.413], [-11.0, 4.526, 7.45], [-6.285, 0.004, 7.887], [-3.138, 0.022, 7.913], [-4.702, 2.756, 7.955], [-9.396, -0.01, 7.972], [-0.01, 0.006, 7.981], [-7.855, 2.714, 7.988], [-1.563, 2.725, 7.998], [-11.013, 2.683, 7.992], [-6.304, 0.014, 9.741], [-3.136, 0.056, 9.779], [-4.696, 2.818, 9.87], [-1.546, 2.72, 9.905], [-7.852, 2.678, 9.9], [-9.369, 5.407, 9.888], [0.002, -0.003, 9.906], [-11.028, 2.667, 9.919], [-10.984, 4.519, 10.287], [-6.216, 1.794, 10.48], [-4.721, 4.659, 10.479], [-3.159, 1.838, 10.605], [-1.619, 4.544, 10.529], [-7.762, 4.5, 10.585], [-9.426, 1.774, 10.643], [-0.029, 1.785, 10.739], [-4.878, 0.802, 12.533], [-2.327, -0.253, 12.804], [-2.711, 2.342, 13.068], [-6.971, 4.413, 12.969], [-9.983, 1.571, 13.038], [-7.356, 1.705, 13.282], [-0.11, 1.372, 13.232], [-9.56, 4.329, 13.387], [-4.489, 4.02, 14.077], [-0.393, 3.951, 13.976], [-11.018, 0.199, 15.365], [-10.886, 2.934, 15.318], [-6.654, 3.063, 15.51], [-6.712, 0.291, 15.543], [-2.671, 0.422, 15.551], [-2.386, 3.144, 15.657], [-0.396, 4.418, 17.055], [-4.638, 4.371, 16.93], [-8.83, 4.324, 16.823], [-0.408, 1.61, 16.66], [-4.677, 1.656, 16.853], [-8.837, 1.576, 16.623], [-10.84, 0.134, 18.356], [-2.615, 0.327, 18.359], [-6.664, 0.334, 18.386], [-10.899, 2.845, 18.087], [-2.578, 3.026, 18.352], [-6.701, 3.038, 18.332], [-0.421, 1.649, 19.536], [-4.622, 1.719, 19.881], [-8.81, 1.694, 19.557], [-0.528, 4.417, 19.776], [-4.64, 4.424, 19.747], [-8.697, 4.395, 19.697]]}}], "notes_on_the_results": {"notes": ["the search could add or remove atoms at the chemical potentials given, as if from a reservoir, and the interface energy includes what that gained; had the two crystals been their only source, with pure elements left over or the alloy's proportions shifted, the same cells would give 1.44 J/m², or less if those elements reacted in turn"]}, "run_times": ["structure search with the learned potential PET-MAD, 2 runs (74 to 196 atoms): 284 to 520 s each on 16 vCPUs (AMD EPYC, Intel Xeon).", "r²SCAN relaxation in our DFT code, 2 runs (74 to 196 atoms): 137 to 776 s each on 16 vCPUs (AMD EPYC, Intel Xeon).", "r²SCAN single point in our DFT code (74 atoms): 171 s on 16 vCPUs (AMD EPYC).", "r²SCAN single point in our DFT code (196 atoms): 365 s on 16 vCPUs (AMD EPYC)."]}